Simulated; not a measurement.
{"material": "Au(111) on SrHfO₃(001) (orthorhombic perovskite structure)", "family": "metal films on oxides and halides", "design": {"metal": "Au(111)", "substrate": "SrHfO3(001)"}, "interface": "Au(111) on SrHfO₃(001) (orthorhombic perovskite structure)", "metal_structure": "fcc", "model": "A clean film on a clean face, at 0 K. It is strained to a common cell with at least six of its atoms to a layer, and never to a smaller one or a multiple of that, even where the two lattices match, so it usually meets the face at many different sites. The work of adhesion is the work to part them, or twice the metal's surface energy if that is less. The contact angle follows from it by the Young–Dupré equation.", "method": "r²SCAN+rVV10 with PAW at 450 eV, in the DFT code. The learned potential PET-MAD searched for the face's reconstruction and the film's placing, and DFT relaxed the lowest that it found, with the ceramic's lower half held and the film's outer layers rigid. There is no dipole correction. Each material's crystal and surface energy, and an insulator's band edges, were calculated once beforehand, and aren't among this design's timed runs.", "check_against_measurements": {"summary": "The work of adhesion was compared with published wetting, mostly read at second hand (Harding 1970, Ogino 1973, Li 1992, Gladkikh 2015, and others). Nearly all is of liquid drops, whose works were divided by 0.78, the median ratio of the liquids' measured tensions to the calculated surface energies. On 46 pairs, changes were 0.73 J/m² off, against 0.84 for predicting none, but changes of substrate alone were no better than predicting none, and Fe, Co and Ni on silica came out about 1 J/m² too low. So the least change is supported only for a change of metal. A single contact angle, fitted to all pairs, does better, at 0.60. Pairs that reacted in the laboratory were left out, though some are allowed here, such as Ti on MgO. The angle was not scored, and the height and the barrier are unchecked. Three pairs that were found later, on Y₂O₃ and BaTiO₃, were missed by 0.4 to 0.6 J/m², and leave those figures nearly as they are. Only 16 of the listed crystals were compared, so the rest are unchecked, as are films of Sb, Bi and compounds.", "properties": {"work of adhesion": {"bar": "missed, with an error in a change of 0.73 J/m² where at most 0.45 was allowed, and 73% of signs right where 80% were needed", "least_change_taken_as_resolved": "0.8 J/m²"}}, "failed": {"a work of adhesion's change between two substrates": "an error in a change of 0.68 J/m², against a bar of 0.45 and 0.60 for predicting no change"}}, "work_of_adhesion_J_per_m2": 0.85, "work_to_part_J_per_m2": 0.85, "work_to_part_before_sides_relax_J_per_m2": 0.97, "work_to_part_by_PET_MAD_J_per_m2": 0.36, "given_back_as_sides_relax_J_per_m2": {"film": 0.03, "ceramic": 0.08}, "contact_angle_degrees": 108, "metal_surface_energy_J_per_m2": 1.22, "ceramic_surface_energy_mean_of_both_faces_J_per_m2": 1.63, "first_layer_above_highest_ceramic_atom_angstrom": 2.22, "first_layer_to_nearest_ceramic_atom": {"Au–O": {"least_angstrom": 2.26, "mean_angstrom": 2.95, "film_atoms": 20, "film_atoms_near_the_least": 6, "near_means_within_angstrom": 0.35}, "Au–Sr": {"least_angstrom": 3.18, "mean_angstrom": 3.62, "film_atoms": 20, "film_atoms_near_the_least": 9, "near_means_within_angstrom": 0.35}, "Au–Hf": {"least_angstrom": 3.19, "mean_angstrom": 3.79, "film_atoms": 20, "film_atoms_near_the_least": 7, "near_means_within_angstrom": 0.35}}, "in_the_top_angstrom_of_a_cell_of_the_bare_face": "4 O, 2 Sr and 2 Hf", "area_angstrom2": 141.2, "film_principal_strains": [-0.0058, -0.0249], "angle_as_laid_between_film_shortest_in_plane_bond_and_face_shortest_repeat_degrees": 25.1, "k_mesh": [3, 2, 1], "electron_barrier_with_HSE06_edges_eV": 2.82, "ceramic_HSE06_gap_on_its_mesh_eV": 5.88, "barrier_range_over_the_middle_atoms_eV": 0.28, "barrier_definition": "The bulk's HSE06 conduction edge, lined up on the electrostatic potential at the slab's middle atoms, less the slab's r²SCAN+rVV10 Fermi level. The range is the span of those atoms' line-ups. That span is between single sites of a thin, relaxed slab, and isn't the mean's error. In 173 test designs the innermost atoms alone moved the mean by at most about 0.25 eV.", "bulk_HSE06_and_r2SCAN_edges_seconds_on_16_CPUs": 79, "crystals": ["SrHfO₃ is indexed in Pnma, with a = 5.781 Å, b = 8.139 Å, c = 5.754 Å, as DFT relaxed it. It started from the Materials Project's entry mp-3378, which PET-MAD relaxed first."], "structure_relaxed_by_PET_MAD": {"cell_angstrom": [[5.781, 8.139, 0.0], [-11.562, 8.139, 0.0], [0.0, 0.0, 31.252]], "elements": ["O", "O", "O", "O", "O", "O", "O", "O", "O", "Sr", "Sr", "Sr", "Hf", "Hf", "Hf", "Hf", "Hf", "Hf", "Sr", "Sr", "Sr", "O", "O", "O", "O", "O", "O", "O", "O", "O", "O", "O", "O", "O", "O", "O", "O", "O", "O", "Sr", "Sr", "Sr", "Hf", "Hf", "Hf", "Hf", "Hf", "Hf", "Sr", "Sr", "Sr", "O", "O", "O", "O", "O", "O", "O", "O", "O", "O", "O", "O", "O", "O", "O", "O", "O", "O", "Sr", "Sr", "Sr", "Hf", "Hf", "Hf", "Hf", "Hf", "Hf", "Sr", "Sr", "Sr", "O", "O", "O", "O", "O", "O", "O", "O", "O", "O", "O", "O", "O", "O", "O", "O", "O", "O", "Sr", "Sr", "Sr", "Hf", "Hf", "Hf", "Hf", "Hf", "Hf", "Sr", "Sr", "Sr", "O", "O", "O", "O", "O", "O", "O", "O", "O", "Au", "Au", "Au", "Au", "Au", "Au", "Au", "Au", "Au", "Au", "Au", "Au", "Au", "Au", "Au", "Au", "Au", "Au", "Au", "Au", "Au", "Au", "Au", "Au", "Au", "Au", "Au", "Au", "Au", "Au", "Au", "Au", "Au", "Au", "Au", "Au", "Au", "Au", "Au", "Au", "Au", "Au", "Au", "Au", "Au", "Au", "Au", "Au", "Au", "Au", "Au", "Au", "Au", "Au", "Au", "Au", "Au", "Au", "Au", "Au", "Au", "Au", "Au", "Au", "Au", "Au", "Au", "Au", "Au", "Au", "Au", "Au", "Au", "Au", "Au", "Au", "Au", "Au", "Au", "Au"], "positions_angstrom": [[-7.68, 8.093, 5.5], [3.882, 8.093, 5.5], [-1.899, 8.093, 5.5], [-1.899, 12.255, 5.5], [-7.68, 12.255, 5.5], [-1.899, 4.115, 5.5], [0.201, 10.174, 6.038], [-5.58, 10.174, 6.038], [0.201, 2.034, 6.038], [-3.05, 14.244, 6.349], [2.731, 6.104, 6.349], [-3.05, 6.104, 6.349], [-6.023, 8.187, 6.476], [5.54, 8.187, 6.476], [-0.242, 8.187, 6.476], [-6.023, 12.161, 6.476], [-0.242, 4.021, 6.476], [-0.242, 12.161, 6.476], [-3.032, 10.174, 6.189], [-8.813, 10.174, 6.189], [2.749, 10.174, 6.189], [-5.636, 14.243, 6.472], [0.145, 6.104, 6.472], [-5.636, 6.104, 6.472], [-4.126, 12.039, 7.608], [1.655, 3.899, 7.608], [-4.126, 3.899, 7.608], [-4.126, 8.309, 7.608], [-9.907, 8.309, 7.608], [1.655, 8.309, 7.608], [-1.138, 8.389, 8.194], [-6.919, 8.389, 8.194], [4.643, 8.389, 8.194], [-1.138, 11.958, 8.194], [-6.919, 11.958, 8.194], [-1.138, 3.819, 8.194], [-8.516, 6.104, 8.876], [3.046, 6.104, 8.876], [-2.735, 6.104, 8.876], [-5.62, 10.174, 9.342], [0.161, 2.034, 9.342], [0.161, 10.174, 9.342], [-2.946, 8.123, 9.261], [-8.727, 8.123, 9.261], [2.835, 8.123, 9.261], [-2.946, 12.225, 9.261], [2.835, 4.086, 9.261], [-2.946, 4.086, 9.261], [-5.932, 6.104, 9.324], [-5.932, 14.243, 9.324], [-0.151, 6.104, 9.324], [-2.992, 10.174, 9.632], [-8.772, 10.174, 9.632], [2.79, 10.174, 9.632], [-4.524, 12.51, 10.546], [1.257, 4.371, 10.546], [-4.524, 4.371, 10.546], [-10.305, 7.838, 10.546], [1.257, 7.838, 10.546], [-4.524, 7.838, 10.546], [-7.424, 7.864, 10.954], [4.137, 7.863, 10.954], [-1.644, 7.87, 10.955], [-1.642, 12.479, 10.954], [-7.425, 12.481, 10.955], [-1.645, 4.34, 10.955], [-0.066, 10.174, 11.845], [-5.865, 10.175, 11.84], [-0.076, 2.034, 11.841], [-3.047, 14.244, 12.156], [2.729, 6.102, 12.147], [-3.054, 6.106, 12.145], [-5.831, 8.127, 12.23], [5.735, 8.124, 12.227], [-0.049, 8.126, 12.224], [-5.83, 12.22, 12.226], [-0.054, 4.08, 12.225], [-0.046, 12.224, 12.23], [-2.74, 10.184, 12.137], [-8.53, 10.171, 12.144], [-2.75, 2.03, 12.148], [-5.655, 14.242, 12.584], [0.126, 6.103, 12.574], [-5.648, 6.106, 12.584], [-4.008, 11.992, 13.278], [1.765, 3.858, 13.29], [-3.996, 3.866, 13.264], [-4.003, 8.362, 13.273], [-9.783, 8.342, 13.266], [1.768, 8.334, 13.292], [-1.166, 8.321, 13.917], [-6.969, 8.313, 13.912], [4.589, 8.325, 13.906], [-1.189, 12.028, 13.906], [-6.974, 12.021, 13.91], [-1.173, 3.888, 13.917], [-8.533, 6.1, 14.878], [3.046, 6.098, 14.862], [-2.738, 6.11, 14.853], [-5.929, 10.158, 15.364], [-0.157, 2.039, 15.378], [-0.121, 10.175, 15.366], [-3.066, 8.174, 14.982], [-8.88, 8.163, 14.998], [2.719, 8.163, 14.989], [-3.087, 12.171, 14.995], [2.709, 4.035, 14.99], [-3.084, 4.047, 14.988], [-5.96, 6.112, 15.158], [-5.962, 14.23, 15.154], [-0.181, 6.104, 15.135], [-2.728, 10.176, 15.316], [-8.547, 10.171, 15.299], [-2.779, 2.034, 15.275], [-4.763, 12.26, 16.002], [1.046, 4.173, 16.044], [-4.754, 4.157, 15.986], [-10.562, 8.054, 15.977], [1.058, 8.03, 16.051], [-4.725, 8.069, 16.011], [7.071, 15.685, 18.34], [4.168, 11.59, 18.347], [1.582, 10.379, 18.529], [4.712, 17.269, 18.431], [4.422, 14.425, 18.35], [1.852, 13.211, 18.399], [-0.765, 11.98, 18.407], [2.45, 18.918, 18.47], [2.136, 16.061, 18.364], [-0.475, 14.831, 18.47], [-3.02, 13.642, 18.394], [0.154, 20.56, 18.391], [-0.168, 17.693, 18.552], [-2.705, 16.491, 18.355], [-5.326, 15.289, 18.42], [9.422, 14.052, 18.304], [-2.424, 19.344, 18.393], [6.52, 9.967, 18.567], [3.917, 8.751, 18.326], [6.791, 12.804, 18.347], [8.711, 15.524, 20.839], [5.834, 11.48, 20.92], [3.245, 10.229, 20.917], [6.406, 17.13, 20.91], [6.136, 14.301, 20.778], [3.522, 13.078, 20.896], [0.918, 11.864, 20.926], [4.107, 18.777, 20.939], [3.804, 15.914, 20.898], [1.216, 14.704, 20.879], [-1.396, 13.484, 20.939], [1.787, 20.42, 20.906], [1.509, 17.552, 20.924], [-1.108, 16.336, 20.968], [-3.705, 15.13, 20.894], [-0.525, 22.05, 20.864], [-0.81, 19.222, 20.939], [-3.397, 17.977, 20.924], [5.53, 8.602, 20.941], [8.431, 12.693, 20.86], [4.589, 7.248, 23.385], [7.48, 11.318, 23.385], [4.878, 10.097, 23.385], [2.277, 8.876, 23.385], [7.769, 14.166, 23.385], [5.168, 12.946, 23.385], [2.566, 11.725, 23.385], [-0.035, 10.504, 23.385], [5.457, 15.794, 23.385], [2.855, 14.573, 23.385], [0.254, 13.352, 23.385], [-2.348, 12.132, 23.385], [3.144, 17.422, 23.385], [0.543, 16.201, 23.385], [-2.059, 14.98, 23.385], [-4.66, 13.76, 23.385], [0.832, 19.05, 23.385], [-1.77, 17.829, 23.385], [-4.371, 16.608, 23.385], [-1.481, 20.678, 23.385], [7.095, 15.659, 25.752], [4.204, 11.589, 25.752], [1.603, 10.368, 25.752], [4.782, 17.286, 25.752], [4.493, 14.438, 25.752], [1.892, 13.217, 25.752], [-0.71, 11.996, 25.752], [2.47, 18.914, 25.752], [2.181, 16.066, 25.752], [-0.421, 14.845, 25.752], [-3.022, 13.624, 25.752], [0.157, 20.542, 25.752], [-0.132, 17.694, 25.752], [-2.733, 16.473, 25.752], [-5.335, 15.252, 25.752], [9.407, 14.031, 25.752], [-2.444, 19.321, 25.752], [6.516, 9.961, 25.752], [3.915, 8.74, 25.752], [6.806, 12.81, 25.752]]}, "structure_relaxed_by_DFT": {"cell_angstrom": [[5.781, 8.139, 0.0], [-11.562, 8.139, 0.0], [0.0, 0.0, 31.252]], "elements": ["O", "O", "O", "O", "O", "O", "O", "O", "O", "Sr", "Sr", "Sr", "Hf", "Hf", "Hf", "Hf", "Hf", "Hf", "Sr", "Sr", "Sr", "O", "O", "O", "O", "O", "O", "O", "O", "O", "O", "O", "O", "O", "O", "O", "O", "O", "O", "Sr", "Sr", "Sr", "Hf", "Hf", "Hf", "Hf", "Hf", "Hf", "Sr", "Sr", "Sr", "O", "O", "O", "O", "O", "O", "O", "O", "O", "O", "O", "O", "O", "O", "O", "O", "O", "O", "Sr", "Sr", "Sr", "Hf", "Hf", "Hf", "Hf", "Hf", "Hf", "Sr", "Sr", "Sr", "O", "O", "O", "O", "O", "O", "O", "O", "O", "O", "O", "O", "O", "O", "O", "O", "O", "O", "Sr", "Sr", "Sr", "Hf", "Hf", "Hf", "Hf", "Hf", "Hf", "Sr", "Sr", "Sr", "O", "O", "O", "O", "O", "O", "O", "O", "O", "Au", "Au", "Au", "Au", "Au", "Au", "Au", "Au", "Au", "Au", "Au", "Au", "Au", "Au", "Au", "Au", "Au", "Au", "Au", "Au", "Au", "Au", "Au", "Au", "Au", "Au", "Au", "Au", "Au", "Au", "Au", "Au", "Au", "Au", "Au", "Au", "Au", "Au", "Au", "Au", "Au", "Au", "Au", "Au", "Au", "Au", "Au", "Au", "Au", "Au", "Au", "Au", "Au", "Au", "Au", "Au", "Au", "Au", "Au", "Au", "Au", "Au", "Au", "Au", "Au", "Au", "Au", "Au", "Au", "Au", "Au", "Au", "Au", "Au", "Au", "Au", "Au", "Au", "Au", "Au"], "positions_angstrom": [[-7.68, 8.093, 5.5], [3.882, 8.093, 5.5], [-1.899, 8.093, 5.5], [-1.899, 12.255, 5.5], [-7.68, 12.255, 5.5], [-1.899, 4.115, 5.5], [0.201, 10.174, 6.038], [-5.58, 10.174, 6.038], [0.201, 2.034, 6.038], [-3.05, 14.244, 6.349], [2.731, 6.104, 6.349], [-3.05, 6.104, 6.349], [-6.023, 8.187, 6.476], [5.54, 8.187, 6.476], [-0.242, 8.187, 6.476], [-6.023, 12.161, 6.476], [-0.242, 4.021, 6.476], [-0.242, 12.161, 6.476], [-3.032, 10.174, 6.189], [-8.813, 10.174, 6.189], [2.749, 10.174, 6.189], [-5.636, 14.243, 6.472], [0.145, 6.104, 6.472], [-5.636, 6.104, 6.472], [-4.126, 12.039, 7.608], [1.655, 3.899, 7.608], [-4.126, 3.899, 7.608], [-4.126, 8.309, 7.608], [-9.907, 8.309, 7.608], [1.655, 8.309, 7.608], [-1.138, 8.389, 8.194], [-6.919, 8.389, 8.194], [4.643, 8.389, 8.194], [-1.138, 11.958, 8.194], [-6.919, 11.958, 8.194], [-1.138, 3.819, 8.194], [-8.516, 6.104, 8.876], [3.046, 6.104, 8.876], [-2.735, 6.104, 8.876], [-5.62, 10.174, 9.342], [0.161, 2.034, 9.342], [0.161, 10.174, 9.342], [-2.946, 8.123, 9.261], [-8.727, 8.123, 9.261], [2.835, 8.123, 9.261], [-2.946, 12.225, 9.261], [2.835, 4.086, 9.261], [-2.946, 4.086, 9.261], [-5.932, 6.104, 9.324], [-5.932, 14.243, 9.324], [-0.151, 6.104, 9.324], [-2.992, 10.174, 9.632], [-8.772, 10.174, 9.632], [2.79, 10.174, 9.632], [-4.524, 12.51, 10.546], [1.257, 4.371, 10.546], [-4.524, 4.371, 10.546], [-10.305, 7.838, 10.546], [1.257, 7.838, 10.546], [-4.524, 7.838, 10.546], [-7.427, 7.868, 10.953], [4.135, 7.869, 10.949], [-1.646, 7.882, 10.952], [-1.644, 12.474, 10.954], [-7.426, 12.474, 10.948], [-1.648, 4.335, 10.949], [-0.054, 10.178, 11.851], [-5.862, 10.17, 11.85], [-0.071, 2.032, 11.847], [-3.046, 14.241, 12.153], [2.735, 6.102, 12.141], [-3.046, 6.106, 12.135], [-5.826, 8.122, 12.208], [5.741, 8.123, 12.204], [-0.035, 8.128, 12.201], [-5.823, 12.217, 12.202], [-0.044, 4.08, 12.2], [-0.038, 12.228, 12.211], [-2.725, 10.183, 12.132], [-8.524, 10.166, 12.146], [-2.743, 2.029, 12.151], [-5.66, 14.238, 12.556], [0.115, 6.104, 12.549], [-5.643, 6.107, 12.565], [-4.011, 11.989, 13.283], [1.766, 3.861, 13.28], [-4.008, 3.868, 13.284], [-4.012, 8.376, 13.285], [-9.793, 8.34, 13.278], [1.771, 8.33, 13.29], [-1.165, 8.336, 13.895], [-6.973, 8.286, 13.904], [4.586, 8.306, 13.889], [-1.189, 12.046, 13.902], [-6.98, 12.029, 13.888], [-1.178, 3.893, 13.894], [-8.545, 6.091, 14.859], [3.032, 6.094, 14.845], [-2.722, 6.12, 14.81], [-5.921, 10.146, 15.269], [-0.144, 2.025, 15.302], [-0.086, 10.198, 15.292], [-3.03, 8.18, 14.96], [-8.872, 8.148, 14.998], [2.733, 8.159, 14.984], [-3.072, 12.174, 14.99], [2.716, 4.035, 14.973], [-3.043, 4.06, 14.972], [-5.965, 6.118, 15.107], [-5.979, 14.217, 15.076], [-0.175, 6.108, 15.074], [-2.715, 10.182, 15.308], [-8.552, 10.165, 15.261], [-2.787, 2.038, 15.235], [-4.792, 12.253, 15.949], [1.011, 4.168, 15.956], [-4.716, 4.21, 15.986], [-10.578, 8.017, 15.948], [1.03, 8.031, 15.973], [-4.699, 8.058, 15.989], [7.072, 15.617, 18.161], [4.148, 11.533, 18.134], [1.562, 10.292, 18.339], [4.701, 17.19, 18.253], [4.391, 14.358, 18.18], [1.816, 13.12, 18.156], [-0.809, 11.903, 18.203], [2.436, 18.844, 18.262], [2.109, 15.996, 18.13], [-0.503, 14.775, 18.316], [-3.017, 13.598, 18.173], [0.17, 20.522, 18.157], [-0.178, 17.656, 18.382], [-2.702, 16.471, 18.157], [-5.307, 15.266, 18.198], [9.431, 14.016, 18.094], [-2.425, 19.321, 18.153], [6.515, 9.939, 18.397], [3.911, 8.702, 18.104], [6.789, 12.752, 18.172], [8.709, 15.516, 20.584], [5.829, 11.485, 20.665], [3.247, 10.212, 20.652], [6.398, 17.113, 20.666], [6.128, 14.296, 20.544], [3.496, 13.048, 20.628], [0.909, 11.85, 20.654], [4.102, 18.76, 20.673], [3.781, 15.89, 20.636], [1.213, 14.684, 20.605], [-1.405, 13.463, 20.688], [1.787, 20.415, 20.634], [1.507, 17.54, 20.666], [-1.109, 16.324, 20.714], [-3.705, 15.123, 20.622], [-0.513, 22.054, 20.581], [-0.801, 19.242, 20.663], [-3.386, 17.974, 20.667], [5.53, 8.589, 20.683], [8.428, 12.686, 20.602], [4.596, 7.28, 23.042], [7.487, 11.35, 23.042], [4.886, 10.129, 23.042], [2.284, 8.908, 23.042], [7.776, 14.199, 23.042], [5.175, 12.978, 23.042], [2.573, 11.757, 23.042], [-0.028, 10.536, 23.042], [5.464, 15.826, 23.042], [2.862, 14.606, 23.042], [0.261, 13.385, 23.042], [-2.341, 12.164, 23.042], [3.151, 17.454, 23.042], [0.55, 16.233, 23.042], [-2.052, 15.012, 23.042], [-4.653, 13.792, 23.042], [0.839, 19.082, 23.042], [-1.763, 17.861, 23.042], [-4.364, 16.64, 23.042], [-1.474, 20.71, 23.042], [7.102, 15.691, 25.409], [4.211, 11.621, 25.409], [1.61, 10.4, 25.409], [4.789, 17.319, 25.409], [4.5, 14.47, 25.409], [1.899, 13.249, 25.409], [-0.703, 12.028, 25.409], [2.477, 18.946, 25.409], [2.188, 16.098, 25.409], [-0.414, 14.877, 25.409], [-3.015, 13.656, 25.409], [0.164, 20.574, 25.409], [-0.125, 17.726, 25.409], [-2.726, 16.505, 25.409], [-5.328, 15.284, 25.409], [9.414, 14.063, 25.409], [-2.437, 19.353, 25.409], [6.524, 9.993, 25.409], [3.922, 8.772, 25.409], [6.813, 12.842, 25.409]]}, "run_times": ["search of a film's placings with PET-MAD (200 atoms): 100 s on 16 vCPUs (AMD EPYC).", "r²SCAN+rVV10 relaxation of a slab, 5 runs (80 to 200 atoms): 103 to 1,327 s each on 16 vCPUs (AMD EPYC).", "r²SCAN+rVV10 levels of a slab (200 atoms): 314 s on 16 vCPUs (AMD EPYC)."]}